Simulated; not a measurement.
{"material": "A free film of monoclinic (P2₁/c) HfO2 with (100) faces, 6 layers of cations thick, at its crystal's own lattice, with 2 × (O replaced by NH) on each face of the cell", "series": ["A free film of monoclinic (P2₁/c) HfO2 with (100) faces, 6 layers of cations thick, at its crystal's own lattice, with both faces ended alike. What changes is the ending.", "A free film of HfO2 with faces that come from the fluorite cube's {100}, 6 layers of cations thick, at its crystal's own lattice, with 2 × (O replaced by NH) on each face of the cell. What changes is the phase and its face.", "A free film of monoclinic (P2₁/c) HfO2 with (100) faces, 6 layers of cations thick, at its crystal's own lattice, with n × (O replaced by NH) on each face of the cell. What changes is the number n.", "A free film of a compound in the phase monoclinic (P2₁/c) with (100) faces, 6 layers of cations thick, at its crystal's own lattice, with 2 × (O replaced by NH) on each face of the cell. What changes is the compound."], "method": "Plane-wave PAW DFT in VASP 6.6.1, with static nuclei and a 600 eV cutoff, on a neutral periodic film of Hf12O20N4H4 with 14 Å of vacuum and a dipole correction. It was cut from the crystal's r²SCAN+rVV10 structure (indexed on a cell of 5.087, 5.183 and 5.249 Å at 90.0°, 99.3° and 90.0°), with a face of 5.183 × 5.249 Å at 90.0°. Energies are on a 2×2 k-mesh that is shifted off Γ. Levels are on a 2×2 one with Γ, which can miss a band's edge, and so are HSE06's energies, as differences from r²SCAN+rVV10's. One-shot HSE06 is HSE06's energy and levels on r²SCAN+rVV10's orbitals, without self-consistency. There is no vibrational energy, substrate or electrode. The learned potential PET-MAD, with an electrostatic term of ours, relaxed 696 arrangements of a face on 2 cuts of the crystal, with the inside held, and then 58 whole films. It also relaxed 1 start made from the forms that like films take at another thickness or strain, in a smaller cell or in a like compound. With steps from PET-MAD, r²SCAN+rVV10 relaxed 4 structures, and this is the lowest that keeps the phase. The others ended +0.06, +0.06 and +0.13 eV from it. No larger cell was searched, and no other phase unless this film or a like one fell into it. Every atom was free, with no symmetry. The other functionals' values are single points on that structure and on its crystal's. By our own marks, a film keeps its phase if at most a twentieth of its middle layers' bonds break, as few are new, and as vectors they lie within 0.42 Å of the crystal's on average. A bond that moves by over 1.2 Å counts as broken.", "known_errors": ["We have no measured energy for this sort of ending.", "The crystals' ionisation energies in HSE06, one-shot or self-consistent, against 9 from photoemission on oxides and GaN: 7% off on average (our mark is 10%), and 3 are too large in size; the changes between them are 71% off (mark 50%), and 24 of 27 go the right way. This missed our marks.", "A search with twice the effort, from another seed, found a lower form, by over 0.02 J/m², in 3 of 34 films with an ending or moved ions that keep their phase. The largest gain was 0.09 J/m², or 8% of their mean surface energy.", "The records give the forms so found, but a film with no such start may have missed as much.", "With hydrogen on the faces, the levels depend on which of several nearly tied arrangements is lowest. In 33 of our first 94 watered films with several forms, those within 0.1 eV of each other differed by over 0.5 eV in the vacuum's step, and by up to 1.9 eV, or 30% of an ionisation energy.", "In PBEsol, Quantum ESPRESSO's energies for each area differ from VASP's by 1.1% on average, in 82 of our bare films.", "On average over the 348 of our bare HfO2 films that had both, one-shot HSE06 differs from self-consistent HSE06 by 0.3% in the energy for each area, +0.05 eV (+0.6%) in the ionisation energy and +0.13 eV (+2.5%) in the gap.", "Another code, our DFT code, with its own PAW files, puts the polar, antipolar and tetragonal crystals' r²SCAN+rVV10 energies over the monoclinic's within 2.1 meV per cation of VASP's, and within 3.5%."], "thickness_at_the_crystal's_density_nm": 1.51, "r²SCAN+rVV10_phase": "Of the 40 bonds that its middle has as cut, it has broken 0, and it has made 0 new. As vectors they lie 0.04 Å from the crystal's. The coordination there is 6.8. So it keeps its phase.", "energies": {"about": "The film's energy over that of its crystal and the gases, for the area of its two faces, so it's their mean. The cell takes up 4 NH3 and gives off 4 H2O, as free molecules at 0 K.", "surface_energy_J_per_m2": {"r²SCAN+rVV10": 3.18, "r²SCAN": 2.984, "PBEsol": 2.667, "LDA": 2.862, "one-shot HSE06": 2.722, "HSE06": 2.716, "spread_as_percent_of_the_main_value": 16}, "the_compound's_usual_phase": "monoclinic (P2₁/c)", "the_film's_energy_over_that_phase's_crystal_and_the_gases_meV_per_cation": {"r²SCAN+rVV10": 900.1, "r²SCAN": 844.5, "PBEsol": 754.7, "LDA": 810.1, "one-shot HSE06": 770.4, "HSE06": 768.6}, "coverage": "7.35 × (O replaced by NH) per nm²", "energy_of_the_change_from_the_bare_film_eV": {"for": "each (O replaced by NH)", "r²SCAN+rVV10": 0.831, "r²SCAN": 0.866, "PBEsol": 0.723, "LDA": 0.703, "one-shot HSE06": 0.761, "HSE06": 0.759, "methods_agree_on_the_sign": "yes"}}, "r²SCAN+rVV10_stress": {"about": "The film's stress beyond its crystal's, as the mean of its two faces. It's positive where a face would shrink, and x is along the cell's first axis.", "surface_stress_N_per_m": {"xx": -0.75, "yy": -1.59, "xy": 0.0}}, "levels_eV": {"the_top's_vacuum_over_the_bottom's": {"r²SCAN+rVV10": 0.0, "r²SCAN": 0.0, "PBEsol": 0.0, "LDA": 0.0, "HSE06": 0.0}, "about_the_edges": "Against the vacuum beside each face. The film's own edges are its last filled and first empty levels, wherever in the film they lie. The crystal's edges are those of the bulk, placed by the mean potential at the middle layers' cations, so they leave out surface states and confinement.", "the_film's_own_edges": {"r²SCAN+rVV10": {"top": {"ionisation_energy": 5.79, "electron_affinity": 1.79}, "bottom": {"ionisation_energy": 5.79, "electron_affinity": 1.79}, "gap": 4.0}, "one-shot HSE06": {"top": {"ionisation_energy": 6.42, "electron_affinity": 1.45}, "bottom": {"ionisation_energy": 6.42, "electron_affinity": 1.45}, "gap": 4.97}, "HSE06": {"top": {"ionisation_energy": 6.38, "electron_affinity": 1.49}, "bottom": {"ionisation_energy": 6.39, "electron_affinity": 1.49}, "gap": 4.89}}, "the_crystal's_edges": {"r²SCAN+rVV10": {"top": {"ionisation_energy": 6.16, "electron_affinity": 1.61}, "bottom": {"ionisation_energy": 6.16, "electron_affinity": 1.61}, "gap": 4.55}, "one-shot HSE06": {"top": {"ionisation_energy": 6.9, "electron_affinity": 1.14}, "bottom": {"ionisation_energy": 6.9, "electron_affinity": 1.14}, "gap": 5.76}, "HSE06": {"top": {"ionisation_energy": 6.82, "electron_affinity": 1.17}, "bottom": {"ionisation_energy": 6.83, "electron_affinity": 1.17}, "gap": 5.66}}, "change_in_the_crystal's_ionisation_energy_from_the_bare_film_as_the_faces'_mean": {"r²SCAN+rVV10": -1.78, "one-shot HSE06": -1.77, "HSE06": -1.85, "methods_agree_on_the_sign": "yes"}}, "r²SCAN+rVV10_structure": {"about": "Coordinations are Hoppe's effective ones, with their weighted bond lengths. An anion's charge is Bader's, with its hydrogens'. A face's anions are those down to 1.2 Å under its outer layer of cations.", "space_group_within_0.05_A": "P2_1", "its_cut_leaves_two_like_faces": true, "the_crystal": {"coordination": 6.8, "bond_A": 2.125, "bader_charge_e": 2.65, "anions": ["4 O on 3 cations at 2.08 Å, -1.30 e", "4 O on 4 cations at 2.19 Å, -1.35 e"]}, "layers_of_cations_from_the_top": {"coordination": [5.7, 6.5, 6.8, 6.8, 6.5, 5.7], "bond_A": [2.111, 2.129, 2.126, 2.127, 2.129, 2.111], "bader_charge_e": [2.51, 2.6, 2.65, 2.65, 2.6, 2.51]}, "spacings_between_them_A": [2.109, 2.77, 2.234, 2.77, 2.109], "their_changes_from_the_crystal's_percent": [-5.8, -0.4, -0.2, -0.4, -5.8], "each_face's_anions_and_any_foreign_ones_inside": {"top": ["1 NH2 on 2 cations at 2.26 Å, -0.61 e", "1 O on 2 cations at 2.00 Å, -1.28 e", "2 O on 4 cations at 2.22 Å, -1.38 e"], "bottom": ["1 NH2 on 2 cations at 2.25 Å, -0.60 e", "1 O on 2 cations at 2.00 Å, -1.28 e", "2 O on 4 cations at 2.22 Å, -1.38 e"], "inside": ["2 N on 4 cations at 2.11 Å, -1.66 e"]}, "cell_A": [[5.183, 0.0, 0.0], [0.0, 5.249, 0.0], [0.0, 0.0, 30.3]], "fractional_positions": {"H": "0.6704 0.6245 0.7682; 0.8359 0.3563 0.7677; 0.3355 0.4169 0.2323; 0.1699 0.1488 0.2318", "N": "0.7522 0.4913 0.7484; 0.7615 0.4797 0.6571; 0.2615 0.2940 0.3428; 0.2519 0.2821 0.2515", "O": "0.7582 0.9917 0.7359; 0.2558 0.4939 0.6804; 0.2516 0.9929 0.6765; 0.7403 0.9798 0.6525; 0.1501 0.8809 0.5959; 0.3453 0.3843 0.5959; 0.8475 0.2404 0.5694; 0.6500 0.7393 0.5694; 0.2587 0.1470 0.5091; 0.2396 0.6464 0.5090; 0.7396 0.1266 0.4909; 0.7586 0.6260 0.4909; 0.1498 0.0338 0.4306; 0.3475 0.5328 0.4305; 0.6502 0.8925 0.4041; 0.8455 0.3893 0.4040; 0.2405 0.7939 0.3475; 0.7518 0.7809 0.3235; 0.7558 0.2797 0.3195; 0.2585 0.7818 0.2641", "Hf": "0.5613 0.2345 0.6980; 0.9447 0.7388 0.6978; 0.4607 0.7212 0.6284; 0.0404 0.2318 0.6282; 0.9584 0.8944 0.5371; 0.5412 0.3951 0.5366; 0.0412 0.3781 0.4634; 0.4584 0.8788 0.4628; 0.5404 0.5418 0.3718; 0.9607 0.0523 0.3716; 0.4447 0.0349 0.3022; 0.0614 0.5392 0.3020"}}, "run_times": ["a crystal's r²SCAN+rVV10 relaxation in VASP, with steps from PET-MAD (12 atoms): 473 s on 16 vCPUs (AMD EPYC).", "a search of the faces with the learned potential PET-MAD, 7 runs (36 to 40 atoms): 113 to 415 s each on 16 vCPUs (AMD EPYC, Intel Xeon).", "a film's r²SCAN+rVV10 relaxation in VASP, with steps from PET-MAD, 7 runs (36 to 40 atoms): 467 to 967 s each on 16 vCPUs (AMD EPYC, Intel Xeon).", "relaxations with the learned potential PET-MAD, 5 runs (36 to 40 atoms): 21 to 35 s each on 8 vCPUs (AMD EPYC, Intel Xeon).", "a film's single points in VASP, in r²SCAN+rVV10, r²SCAN, PBEsol and the LDA, with Bader's charges by critic2, 2 runs (36 to 40 atoms): 401 to 546 s each on 16 vCPUs (AMD EPYC, Intel Xeon).", "a film's one-shot HSE06 single point in VASP, after one in r²SCAN+rVV10, 2 runs (36 to 40 atoms): 256 to 400 s each on 16 vCPUs (AMD EPYC, Intel Xeon).", "a film's HSE06 single point in VASP, after one in r²SCAN+rVV10, 2 runs (36 to 40 atoms): 1,178 to 1,647 s each on 32 vCPUs (Intel Xeon).", "a crystal's single points in VASP, in r²SCAN+rVV10, r²SCAN, PBEsol and the LDA, with Bader's charges by critic2 (12 atoms): 158 s on 8 vCPUs (AMD EPYC).", "a crystal's one-shot HSE06 single point in VASP, after one in r²SCAN+rVV10, 2 runs (12 atoms): 101 to 135 s each on 8 vCPUs (AMD EPYC).", "a crystal's HSE06 single point in VASP, after one in r²SCAN+rVV10 (12 atoms): 631 s on 16 vCPUs (AMD EPYC).", "a crystal's single points in VASP, in r²SCAN+rVV10, r²SCAN, PBEsol and the LDA, with Bader's charges by critic2 (12 atoms): 176 s on 16 vCPUs (AMD EPYC).", "a crystal's HSE06 single point in VASP, after one in r²SCAN+rVV10 (12 atoms): 583 s on 32 vCPUs (AMD EPYC).", "a molecule's r²SCAN+rVV10 relaxation in VASP, and its single points in the other functionals, 2 runs (3 to 4 atoms): 344 to 457 s each on 16 vCPUs (AMD EPYC, Intel Xeon)."]}